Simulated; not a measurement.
{"formula": "NiTa2O6", "space_group": "P4_2/mnm", "property": "an insulator's band gap by Slater's half-occupation idea, a semilocal stand-in for GW", "method": {"name": "the DFT-1/2 method, starting from the crystal as relaxed in r²SCAN+U (U = 2.4 eV on Ni)", "program": "VASP 6.6.1; Quantum ESPRESSO 7.5 for the free atoms' tabulated potentials", "run_in": "PBEsol-1/2", "in_general": "Ferreira, Marques and Teles's method (2008) adds to PBEsol the change in an atom's potential on losing half an electron, cut off to give the widest gap. It is self-consistent, without spin–orbit coupling. Against Tran and Blaha's measured gaps (2017), ours average 0.3 eV too wide for 32 semiconductors (at worst 1.0), and too narrow for five wide-gap oxides (0.5), seven wide-gap halides (1.0), and copper(I) oxide and halides (0.9). Quantum ESPRESSO's atomic code gives that change in the potential, and VASP the levels. Our own scripts trim the change, add it to the PAW data, choose the shells and radii, and find the band edges.", "caveats": ["The method is poor for magnets. In our tests the gaps of Fe₂O₃, MnO and NiO lay 0.6, 1.6 and 3.3 eV under the measured ones, Cr₂O₃'s wasn't widened, and CoO's and EuO's stayed closed. Both spins have the same correction here, but Doumont, Tran and Blaha (2019) did little better on the first five with one that depends on the spin. It can also err the other way: ferromagnetic GdN got a least direct gap of 1.9 eV, for a measured optical gap of 0.9 (Trodahl et al., 2007).", "Its base functional and its rule for d shells were kept here partly because the alternatives overshot measured gaps further, and this crystal may have been among those compared."]}, "notes": ["The method is poor for magnets. In our tests the gaps of Fe₂O₃, MnO and NiO lay 0.6, 1.6 and 3.3 eV under the measured ones, Cr₂O₃'s wasn't widened, and CoO's and EuO's stayed closed. Both spins have the same correction here, but Doumont, Tran and Blaha (2019) did little better on the first five with one that depends on the spin. It can also err the other way: ferromagnetic GdN got a least direct gap of 1.9 eV, for a measured optical gap of 0.9 (Trodahl et al., 2007)."], "caution": "Some of these results are doubtful; see the notes after them.", "values": {"band_gap_in_PBEsol-1/2_in_eV": 1.44, "excess_of_the_least_direct_gap_over_the_band_gap_in_PBEsol-1/2_in_eV": 0.04}, "structure": {"cell": {"a": 4.73, "c": 9.114}, "sites": [["Ni", "2a", 0, 0, 0], ["Ta", "4e", 0, 0, 0.3314], ["O", "4f", 0.31, 0.31, 0], ["O", "8j", 0.2971, 0.2971, 0.3255]], "relaxed_in": "r²SCAN+U (U = 2.4 eV on Ni)", "starting_structure": "a measured one from the Crystallography Open Database"}, "notes_on_the_results": {"notes": ["Band gap in PBEsol-1/2, by VASP, on the structure and in the magnetic order that r²SCAN+U gave: 1.44 eV, indirect. The least direct gap is 1.49 eV. That is in the zone of the magnetic cell, which is twice as large as the crystal's primitive cell and folds its bands.", "In plain PBEsol, the valence top's projection on the atoms' orbitals is 80% Ni d and 18% O p. O 2p held at least a quarter of the top at a later stage, once another shell had been corrected. Half an electron was taken from each of Ni 3d and O 2p.", "The radii were scanned on a coarser k-mesh, where plain PBEsol gives a gap of 1.28 eV. Each shell was scanned with the other kept shells corrected. With Ni 3d's potential cut off at 1.56, 1.83 and 2.14 Å, the gap is 1.44, 1.46 and 1.44 eV, against 1.40 without it, so 1.81 Å was taken, at the peak of a curve through those. With O 2p's potential cut off at 1.04, 1.22 and 1.42 Å, the gap is 1.41, 1.46 and 1.41 eV, against 0.91 without it, so 1.21 Å was taken, at the peak of a curve through those.", "With the correction, the projection is 82% Ni d and 17% O p at the valence top, and 78% Ni d and 12% O p at the conduction bottom. Both edges have much Ni d in them. The correction lowers all of a shell's orbitals alike, so the method is unreliable for such a gap.", "Band gap in r²SCAN+U itself, by our DFT code in the ground state: 3.37 eV, indirect.", "Moments within atomic spheres in PBEsol-1/2: Ni 1.53 μB (r²SCAN+U has 1.71)."], "on_the_method": {"caveats": ["With the correction, the projection is 82% Ni d and 17% O p at the valence top, and 78% Ni d and 12% O p at the conduction bottom. Both edges have much Ni d in them. The correction lowers all of a shell's orbitals alike, so the method is unreliable for such a gap."]}}, "run_times": {"this_calculation": ["VASP, PBEsol-1/2 ground state and band-edge search, with the coarser runs that choose the correction (36 atoms, 24 k-points, spin-polarised): 6.6 h on 16 vCPUs (AMD EPYC)."]}}